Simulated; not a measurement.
{"formula": "Mg14ZnFeO16", "space_group": "Pmmm", "property": "band gap and magnetic moments under pressure", "method": {"name": "r²SCAN+U (U = 2.5 eV on Fe), from cells of slightly less and more volume with the shape and atoms relaxed, at 0 K", "program": "dft", "known_error": "In our tests of r²SCAN on nine mostly stiff crystals without moments, the gap's dE/d ln V was on average 1.0 eV from the measured one and its dE/dP 7 meV per GPa, though a soft crystal's error per GPa can be many times that, and those tests say nothing of a magnet's slopes."}, "notes": ["The remaining notes are on the crystal's structure and ground state.", "In our tests on oxides, the gap in r²SCAN with a U missed measured ones by 0.5 eV on average, and was about as often too wide as too narrow.", "r²SCAN+U can choose the wrong magnetic order, or give one to a crystal that really has none."], "caution": "The crystal's structure or ground state is in some doubt; see the notes after the results.", "values": {"gap_slope_with_pressure_meV_per_GPa": 37.6, "gap_slope_with_log_volume_eV": -6.36, "least_direct_gap_slope_with_log_volume_eV": null, "log_moment_slope_with_log_volume": 0.04, "hydrostatic_bulk_modulus_GPa": 169}, "structure": {"cell": {"a": 4.205, "b": 8.451, "c": 8.458}, "sites": [["Mg", "1a", 0, 0, 0], ["Mg", "1e", 0, 0.5, 0], ["Mg", "2o", 0.5, 0.2495, 0], ["Mg", "2p", 0.5, 0.2471, 0.5], ["Mg", "2s", 0.5, 0, 0.2496], ["Mg", "2t", 0.5, 0.5, 0.2474], ["Mg", "4u", 0, 0.2499, 0.25], ["Zn", "1c", 0, 0, 0.5], ["Fe", "1g", 0, 0.5, 0.5], ["O", "1b", 0.5, 0, 0], ["O", "1d", 0.5, 0, 0.5], ["O", "1f", 0.5, 0.5, 0], ["O", "1h", 0.5, 0.5, 0.5], ["O", "2m", 0, 0.2496, 0], ["O", "2n", 0, 0.2462, 0.5], ["O", "2q", 0, 0, 0.2456], ["O", "2r", 0, 0.5, 0.2438], ["O", "4v", 0.5, 0.2503, 0.251]], "relaxed_in": "r²SCAN+U (U = 2.5 eV on Fe)", "starting_structure": "a calculated one from the Materials Project"}, "ground_state": {"method": "r²SCAN+U", "program": "dft", "energy_above_hull_meV_per_atom": 10, "band_gap_eV": 3.16, "magnetic_order": "antiferromagnetic"}, "notes_on_the_results": {"notes": ["With 2% less and more volume (steps of 0.02 in ln V), and the shape and atoms relaxed, in the same magnetic order, the pressure changes by +3.52 and −3.24 GPa, which is a bulk modulus of 169 GPa. Each 1% of volume changes a by 0.32%, b by 0.34% and c by 0.34%.", "The r²SCAN+U gap changes by +130 meV when squeezed and by −124 meV when stretched, so dE/d ln V is −6.36 eV and dE/dP is 37.6 meV per GPa.", "The least direct gap is given no slope, since the cell folds the bands of a smaller one.", "The integral of the spin density's size, which is 0.12 μB per atom, changes by −0.09% when squeezed and by +0.08% when stretched, so d ln m/d ln V is 0.04.", "The remaining notes are on the crystal's structure and ground state.", "The lowest calculated mixture of competing phases rests on the fitted energy of Fe, with which that metal's compounds are usually off by 0.1 eV for each of its atoms, and seldom by over 0.3. Alloys and other metal-rich compounds of Fe are left out in r²SCAN+U, and one of them might lower the mixture.", "The electrons with a U may settle in several states, and the search for others didn't end, so a lower one may have been missed."]}, "run_times": {"this_property": ["r²SCAN+U relaxation in a fixed cell, 6 runs (64 atoms, 96 k-points, spin-polarised): from 64 s (2 steps) to 3.4 min (3 steps) on 16 vCPUs, summing to 13 min.", "r²SCAN+U single point with band energies, 3 runs (64 atoms, 96 k-points, bands at 40 k-points, spin-polarised): 69 s to 1.7 min each on 16 vCPUs (Intel Xeon), summing to 4.1 min.", "Together these used 4.5 vCPU-hours."]}}